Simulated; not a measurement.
{"film": "borophosphosilicate glass with three B and two P to 14 Si", "gas": "HCl", "bond": "P–O", "reaction": "P–O + HCl → P–Cl + H–O", "method": "Plane-wave PAW DFT in VASP 6.6.1, at Γ, in fixed periodic cells with one molecule and no spin. The learned potential PET-MAD, with D3(BJ), proposed paths from each bond's roomiest sides, chose the bonds that DFT repeats, and chose the optimiser's steps. r²SCAN+rVV10 converged every minimum and saddle on its own forces at 400 eV, and relaxed down both sides of each saddle. Vibrations, and the energies that an outcome or a doubt quotes, are also at those settings. The other energies are single points at those structures, at 600 eV and with harder PAW datasets for most non-metals, in r²SCAN+rVV10, r²SCAN, rev-vdW-DF2 and PBE0-D3(BJ), of which the last three may prefer other structures. The top and the products were also tried as a triplet and with opposed spins, in r²SCAN+rVV10.", "cells": "The film is modelled by 5 periodic cells, with no surface, which were chosen from 12 for a low energy and a wide gap. Each was built from chosen groups, with no dangling bond, by Wooten, Winer and Weaire's bond switching on our own rough springs, at a chosen 2.18 g/cm³, so its chemistry is assumed, and a deposited film has more defects. The learned potential PET-MAD-S 1.6 then relaxed each, with or without a brief anneal, and kept whichever of 40 or more local disturbances lowered it, and r²SCAN+rVV10 relaxed it to zero stress. This record uses 3 of them, with their atoms relaxed again in VASP.", "atoms_in_a_cell": {"Si": 28, "B": 6, "P": 4, "O": 75}, "check_against_measurements": "These reactions missed our check against the literature, which is thin, and covers only H₂O and H₂ at Si–O, Ge–O, Si–Si and Si–N. With zero-point energies, r²SCAN+rVV10's lowest energies of reaction were 0.5 to 1.6 eV under four measured enthalpies, in silica, a sodium silicate and amorphous silicon, with one sign right. That mean error of 1.1 eV, or 530% of their size, misses both our first mark of 35% and the looser 0.3 eV that replaced it. Looking afterwards, we found each measured value between our lowest and typical ones, so these quickly made cells' most strained bonds are probably weaker than those that such measurements see. Only two of three measured orders were right, as H₂ came out harder to free from silicon than from its nitride. Two barriers met their mark of 25% on average, which says little: H₂'s release from silicon was 36% too high, and SiO₂'s typical barrier for H₂O matched a value that a model only extrapolates from the growth of cracks.", "known_errors": "In 14 such reactions of small molecules, all four functionals put the top too low against CCSD(T), by 0.16 to 0.23 eV on average (12 to 18%). So their agreement doesn't bound the error, and a rate may be 10³ to 10⁴ times too high at 25 °C, though tunnelling would raise the true one. Their energies of reaction were 0.03 to 0.05 eV off (4 to 8%). At 26 bonds in films, none of them a sulphide or selenide, our second DFT code agreed in r²SCAN+rVV10 to about 0.01 eV (1 to 2%). So did a 2×2×2 mesh, but for In₂O₃ and silicon's Si–Si, where it was 0.05 to 0.08 eV higher (3 to 13%). The search can miss the molecule's lowest pose near a bond, which leaves a barrier too low. The rest is by the learned potential. In a cell twice as wide, tops moved by 0.05 eV on average (3%) and products by 0.08 eV (13%), mostly down. The choice of random bonds leaves a typical value unsure by about 0.2 eV (11% of a top, and 27% of an energy of reaction), and a lowest value depends on these cells' few most strained bonds. In eight cases of silicon's compounds with no metal, a search with twice the effort moved no lowest or median top or energy of reaction by over 0.07 eV (7% of their mean size).", "definitions": "The molecule H–Y splits across one of the film's bonds M–X, to give M–Y and X–H. Here M is P, X is O, and Y is the molecule's Cl. Paths on which the molecule first adds to M's P=O, whose O then passes H to X, were searched too. Energies over the free gas include the strain of making room in a cell of fixed volume, which a surface would spare, and which can outweigh the bonds' own energies in a dense film or for a large molecule. The molecule reacts alone, inside the film. A second molecule, a surface, a charge or a radical can lower the barrier greatly. Other reactions, as where H goes to an atom that isn't bonded to M, weren't searched, and may be easier or end lower. These products too may lie lower once they have moved further apart. The top is the path's highest saddle, and the barrier counts from the lowest minimum found before it, which is usually the intact molecule near the bond or bound to M. Its way through the film to that minimum isn't included, and may be the slower step. The potential also proposed other forms of the molecule and of the products near the path's two ends, and the ways between those and the path weren't followed. The energy of reaction is that of the products' lowest form found. Where the film relaxed lower once the gas was taken away, energies count from that. Rates are for one bond, by harmonic transition-state theory, with no tunnelling or back reaction. Only the molecule, M, X and X's own H vibrate, none more softly than 60 cm⁻¹. A prefactor goes with the barrier as given, and so holds the zero-point term. The rate at 1 bar is the rate once there times the chance that a molecule is there, in equilibrium with an ideal gas, and free energies have each gas at 1 bar. The film needn't last at these temperatures.", "search": "The cells have 36 such bonds. The potential searched 24 at random, and 12 more whose tops or products were their cell's lowest in a quicker look at the rest. At the random ones it found a saddle at 21 and the molecule splitting at another bond first at 3. Those counts aren't DFT's. At each bond with a barrier the potential then tried eight more poses of the intact molecule, and any in which the film had moved far or settled was passed over. DFT relaxed the lowest if it looked likely to add at least 0.08 eV and a tenth to the barrier, beyond any lasting change of the film at the path's start. The potential also tried these bonds' products with Y and P's terminal O exchanged, and DFT relaxed any clearly lower form. Where like gases had a path by way of P=O at a bond, their saddles were tried there too, and the run times include those gases' searches. A bond's products may be those of another path there, with Y on another side of P.", "summary_eV": {"the lowest top over the free gas": {"r²SCAN+rVV10": 0.89, "r²SCAN": 1.19, "rev-vdW-DF2": 0.87, "PBE0-D3(BJ)": 0.99, "note": "Of the 6 bonds studied, the molecule splits at another bond first at 1."}, "the barrier at the bond with the lowest top": {"r²SCAN+rVV10": 1.41, "r²SCAN": 1.43, "rev-vdW-DF2": 1.3, "PBE0-D3(BJ)": 1.47, "note": "Of the 6 bonds studied, the molecule splits at another bond first at 1."}, "the lowest energy of reaction": {"r²SCAN+rVV10": -0.19, "r²SCAN": 0.09, "rev-vdW-DF2": -0.1, "PBE0-D3(BJ)": -0.11}, "a typical top over the free gas": {"r²SCAN+rVV10": 1.87, "r²SCAN": 2.17, "rev-vdW-DF2": 1.81, "PBE0-D3(BJ)": 1.98, "note": "It's over 3 bonds. A doubt at one of them: The path's stretches weren't all joined by saddles' own descents, so it may have a further hump. A doubt at one of them: The path's stretches weren't all joined by saddles' own descents, so it may have a further hump."}, "a typical barrier": {"r²SCAN+rVV10": 2.1, "r²SCAN": 2.12, "rev-vdW-DF2": 1.95, "PBE0-D3(BJ)": 2.17, "note": "It's over 3 bonds. A doubt at one of them: The path's stretches weren't all joined by saddles' own descents, so it may have a further hump. A doubt at one of them: The path's stretches weren't all joined by saddles' own descents, so it may have a further hump."}, "a typical energy of reaction": {"r²SCAN+rVV10": 0.37, "r²SCAN": 0.68, "rev-vdW-DF2": 0.41, "PBE0-D3(BJ)": 0.47, "note": "It's over 3 bonds."}}, "methods_agree_on": {"the sign of the lowest energy of reaction": false, "the sign of a typical energy of reaction": true, "the order of the bonds' tops": false, "the order of their energies of reaction": true}, "bonds": [{"cell": 1, "atoms_M_and_X": [36, 51], "chosen_for": "a low top", "outcome": "The path has 3 saddles.", "over_the_free_gas_and_the_bare_film_eV": {"before the top": {"r²SCAN+rVV10": -0.51, "r²SCAN": -0.24, "rev-vdW-DF2": -0.43, "PBE0-D3(BJ)": -0.48}, "top": {"r²SCAN+rVV10": 0.89, "r²SCAN": 1.19, "rev-vdW-DF2": 0.87, "PBE0-D3(BJ)": 0.99}, "products": {"r²SCAN+rVV10": -0.19, "r²SCAN": 0.09, "rev-vdW-DF2": -0.1, "PBE0-D3(BJ)": -0.11}}, "barrier_eV": {"r²SCAN+rVV10": 1.41, "r²SCAN": 1.43, "rev-vdW-DF2": 1.3, "PBE0-D3(BJ)": 1.47}, "r²SCAN+rVV10": {"zero-point_energies_to_add_eV": {"before the top": 0.05, "top": 0.08, "products": 0.14}, "top's_imaginary_wavenumber_with_the_rest_of_the_film_held_per_cm": 199, "each_step's_start,_saddle_and_end_over_the_path's_start,_at_the_search's_settings,_eV": [[0.0, 0.35, 0.12], [0.13, 1.04, 0.85], [0.85, 1.45, 0.39]], "bare_film": {"M's_neighbours_Å": "O 1.45, O 1.57, O 1.57, O 1.58", "X's_neighbours_Å": "P 1.57, Si 1.63", "angles_at_X_from_M_degrees": [151], "distances_Å": {"M–X": 1.57}, "Bader_charges": {"M": 3.77, "X": -1.6}, "gap_at_Γ_eV": {"r²SCAN+rVV10": 5.78, "PBE0-D3(BJ)": 7.81}}, "before the top": {"distances_Å": {"M–X": 1.55, "M–Y": 3.61, "Y–H": 1.34, "X–H": 3.86}, "Bader_charges": {"M": 3.8, "X": -1.59, "Y": -0.47, "H": 0.44}, "Y's_neighbours_Å": "H 1.34", "gap_at_Γ_eV": {"r²SCAN+rVV10": 5.43, "PBE0-D3(BJ)": 7.25}}, "top": {"distances_Å": {"M–X": 2.21, "M–Y": 2.03, "Y–H": 3.61, "X–H": 1.5}, "Bader_charges": {"M": 3.58, "X": -1.51, "Y": -0.6, "H": 0.69}, "other_bonds_changed": {"made": {"O–H(H)": 1}}, "gap_at_Γ_eV": {"r²SCAN+rVV10": 5.48, "PBE0-D3(BJ)": 7.5}}, "products": {"distances_Å": {"M–X": 3.09, "M–Y": 1.98, "Y–H": 4.31, "X–H": 0.98}, "Bader_charges": {"M": 3.58, "X": -1.51, "Y": -0.61, "H": 0.7}, "Y's_neighbours_Å": "P 1.98", "gap_at_Γ_eV": {"r²SCAN+rVV10": 5.79, "PBE0-D3(BJ)": 7.83}}, "atoms_about_M_at_the_top_Å": "P(M) 0.00 0.00 0.00; O 0.79 -0.65 1.15; O 0.36 -0.35 -1.46; O -0.51 1.40 0.42; H(H) 1.24 0.21 -1.54; Cl(Y) -1.71 -1.09 0.09; O(X) 1.91 1.01 -0.46; B -1.67 2.14 0.11; Si 2.86 2.26 -0.33; O 2.93 -1.61 -2.48; O 2.61 3.09 1.04; O 2.42 0.73 -3.43; O 2.75 3.28 -1.62; O 4.46 1.82 -0.31", "rates": {"25 °C": {"log10_prefactor_per_s": 11.7, "log10_rate_once_there_per_s": -12.1, "log10_rate_at_1_bar_per_s": -12.2, "its_range_over_the_methods": [-16.2, -11.0], "free_energy_of_reaction_eV": 0.38}, "400 °C": {"log10_prefactor_per_s": 12.0, "log10_rate_once_there_per_s": 1.4, "log10_rate_at_1_bar_per_s": -2.3, "its_range_over_the_methods": [-4.4, -2.1], "free_energy_of_reaction_eV": 0.96}, "900 °C": {"log10_prefactor_per_s": 12.1, "log10_rate_once_there_per_s": 6.0, "log10_rate_at_1_bar_per_s": 0.9, "its_range_over_the_methods": [-0.3, 1.0], "free_energy_of_reaction_eV": 1.71}}}}, {"cell": 1, "atoms_M_and_X": [36, 80], "chosen_for": "being typical", "outcome": "The path has 3 saddles. The products' lowest form is 0.05 eV under the path's own end.", "over_the_free_gas_and_the_bare_film_eV": {"before the top": {"r²SCAN+rVV10": -0.51, "r²SCAN": -0.24, "rev-vdW-DF2": -0.43, "PBE0-D3(BJ)": -0.48}, "top": {"r²SCAN+rVV10": 1.9, "r²SCAN": 2.22, "rev-vdW-DF2": 1.83, "PBE0-D3(BJ)": 1.99}, "products": {"r²SCAN+rVV10": 0.19, "r²SCAN": 0.49, "rev-vdW-DF2": 0.29, "PBE0-D3(BJ)": 0.28}}, "barrier_eV": {"r²SCAN+rVV10": 2.42, "r²SCAN": 2.46, "rev-vdW-DF2": 2.26, "PBE0-D3(BJ)": 2.47}, "r²SCAN+rVV10": {"zero-point_energies_to_add_eV": {"before the top": 0.05, "top": 0.09, "products": 0.15}, "top's_imaginary_wavenumber_with_the_rest_of_the_film_held_per_cm": 151, "each_step's_start,_saddle_and_end_over_the_path's_start,_at_the_search's_settings,_eV": [[0.0, 0.35, 0.12], [1.19, 2.05, 1.92], [1.91, 2.48, 0.88]], "bare_film": {"M's_neighbours_Å": "O 1.45, O 1.57, O 1.57, O 1.58", "X's_neighbours_Å": "B 1.38, P 1.58", "angles_at_X_from_M_degrees": [140], "distances_Å": {"M–X": 1.58}, "Bader_charges": {"M": 3.77, "X": -1.59}, "gap_at_Γ_eV": {"r²SCAN+rVV10": 5.78, "PBE0-D3(BJ)": 7.81}}, "before the top": {"distances_Å": {"M–X": 1.56, "M–Y": 3.62, "Y–H": 1.34, "X–H": 3.38}, "Bader_charges": {"M": 3.8, "X": -1.59, "Y": -0.47, "H": 0.44}, "Y's_neighbours_Å": "H 1.34", "gap_at_Γ_eV": {"r²SCAN+rVV10": 5.43, "PBE0-D3(BJ)": 7.26}}, "top": {"distances_Å": {"M–X": 2.18, "M–Y": 2.02, "Y–H": 3.67, "X–H": 1.57}, "Bader_charges": {"M": 3.6, "X": -1.5, "Y": -0.61, "H": 0.68}, "other_bonds_changed": {"made": {"O–H(H)": 1}}, "gap_at_Γ_eV": {"r²SCAN+rVV10": 5.1, "PBE0-D3(BJ)": 7.13}}, "products": {"distances_Å": {"M–X": 3.29, "M–Y": 2.0, "Y–H": 4.15, "X–H": 0.97}, "Bader_charges": {"M": 3.55, "X": -1.43, "Y": -0.6, "H": 0.65}, "Y's_neighbours_Å": "P 2.00", "gap_at_Γ_eV": {"r²SCAN+rVV10": 5.74, "PBE0-D3(BJ)": 7.76}}, "atoms_about_M_at_the_top_Å": "P(M) 0.00 0.00 0.00; O 0.39 1.35 -0.61; O -0.83 -0.92 -0.92; O -0.23 -0.10 1.52; H(H) -1.73 -0.41 -0.85; Cl(Y) 1.82 -0.87 -0.06; O(X) -2.00 0.86 0.04; Si 1.58 2.47 -0.47; B -2.85 1.87 -0.05; O 1.63 -1.50 2.81; O 3.07 1.81 -0.49; O 1.04 -3.34 -1.15; O 1.70 -1.78 -2.85; O -3.08 2.84 0.94; O -3.67 1.99 -1.20", "rates": {"25 °C": {"log10_prefactor_per_s": 11.4, "log10_rate_once_there_per_s": -29.4, "log10_rate_at_1_bar_per_s": -29.5, "its_range_over_the_methods": [-34.0, -27.6], "free_energy_of_reaction_eV": 0.77}, "400 °C": {"log10_prefactor_per_s": 11.7, "log10_rate_once_there_per_s": -6.3, "log10_rate_at_1_bar_per_s": -10.1, "its_range_over_the_methods": [-12.4, -9.6], "free_energy_of_reaction_eV": 1.34}, "900 °C": {"log10_prefactor_per_s": 11.8, "log10_rate_once_there_per_s": 1.5, "log10_rate_at_1_bar_per_s": -3.6, "its_range_over_the_methods": [-5.0, -3.3], "free_energy_of_reaction_eV": 2.07}}}, "doubts": ["Some of these results are doubtful; see the notes after them."], "notes_on_the_results": {"doubts": ["The path's stretches weren't all joined by saddles' own descents, so it may have a further hump."]}}, {"cell": 1, "atoms_M_and_X": [38, 84], "chosen_for": "being typical", "outcome": "The path has one saddle.", "over_the_free_gas_and_the_bare_film_eV": {"before the top": {"r²SCAN+rVV10": -0.51, "r²SCAN": -0.24, "rev-vdW-DF2": -0.43, "PBE0-D3(BJ)": -0.48}, "top": {"r²SCAN+rVV10": 1.86, "r²SCAN": 2.16, "rev-vdW-DF2": 1.75, "PBE0-D3(BJ)": 2.01}, "products": {"r²SCAN+rVV10": 0.66, "r²SCAN": 0.95, "rev-vdW-DF2": 0.57, "PBE0-D3(BJ)": 0.77}}, "barrier_eV": {"r²SCAN+rVV10": 2.38, "r²SCAN": 2.4, "rev-vdW-DF2": 2.18, "PBE0-D3(BJ)": 2.5}, "r²SCAN+rVV10": {"zero-point_energies_to_add_eV": {"before the top": 0.05, "top": 0.05, "products": 0.13}, "top's_imaginary_wavenumber_with_the_rest_of_the_film_held_per_cm": 50, "bare_film": {"M's_neighbours_Å": "O 1.46, O 1.55, O 1.57, O 1.57", "X's_neighbours_Å": "P 1.57, Si 1.66", "angles_at_X_from_M_degrees": [123], "distances_Å": {"M–X": 1.57}, "Bader_charges": {"M": 3.77, "X": -1.59}, "gap_at_Γ_eV": {"r²SCAN+rVV10": 5.78, "PBE0-D3(BJ)": 7.81}}, "before the top": {"distances_Å": {"M–X": 1.56, "M–Y": 4.03, "Y–H": 1.34, "X–H": 3.58}, "Bader_charges": {"M": 3.77, "X": -1.59, "Y": -0.47, "H": 0.43}, "Y's_neighbours_Å": "H 1.34", "gap_at_Γ_eV": {"r²SCAN+rVV10": 5.43, "PBE0-D3(BJ)": 7.26}}, "top": {"distances_Å": {"M–X": 1.85, "M–Y": 2.65, "Y–H": 1.74, "X–H": 1.05}, "Bader_charges": {"M": 3.5, "X": -1.48, "Y": -0.58, "H": 0.64}, "gap_at_Γ_eV": {"r²SCAN+rVV10": 4.38, "PBE0-D3(BJ)": 6.18}}, "products": {"distances_Å": {"M–X": 2.72, "M–Y": 2.0, "Y–H": 3.05, "X–H": 0.97}, "Bader_charges": {"M": 3.58, "X": -1.47, "Y": -0.6, "H": 0.67}, "Y's_neighbours_Å": "P 2.00", "gap_at_Γ_eV": {"r²SCAN+rVV10": 5.75, "PBE0-D3(BJ)": 7.79}}, "atoms_about_M_at_the_top_Å": "P(M) 0.00 0.00 0.00; O 1.04 -0.80 0.67; O -0.16 -0.13 -1.53; O -1.42 -0.54 0.46; O(X) 1.05 1.51 -0.18; H(H) 0.42 2.24 0.23; Cl(Y) -1.17 2.19 0.94; Si -1.64 -1.20 1.96; Si 2.72 1.46 -0.12; O 3.14 0.34 -1.16; O 3.34 1.12 1.32; O 3.19 2.97 -0.48; O 2.33 2.68 -2.63", "rates": {"25 °C": {"log10_prefactor_per_s": 12.3, "log10_rate_once_there_per_s": -27.9, "log10_rate_at_1_bar_per_s": -28.0, "its_range_over_the_methods": [-32.1, -25.3], "free_energy_of_reaction_eV": 1.23}, "400 °C": {"log10_prefactor_per_s": 12.4, "log10_rate_once_there_per_s": -5.4, "log10_rate_at_1_bar_per_s": -9.1, "its_range_over_the_methods": [-11.3, -8.3], "free_energy_of_reaction_eV": 1.79}, "900 °C": {"log10_prefactor_per_s": 12.4, "log10_rate_once_there_per_s": 2.2, "log10_rate_at_1_bar_per_s": -2.9, "its_range_over_the_methods": [-4.1, -2.4], "free_energy_of_reaction_eV": 2.51}}}}, {"cell": 2, "atoms_M_and_X": [35, 72], "chosen_for": "a low top", "outcome": "The path has 2 saddles.", "over_the_free_gas_and_the_bare_film_eV": {"before the top": {"r²SCAN+rVV10": -0.59, "r²SCAN": -0.33, "rev-vdW-DF2": -0.5, "PBE0-D3(BJ)": -0.54}, "top": {"r²SCAN+rVV10": 1.36, "r²SCAN": 1.63, "rev-vdW-DF2": 1.3, "PBE0-D3(BJ)": 1.42}, "products": {"r²SCAN+rVV10": -0.08, "r²SCAN": 0.16, "rev-vdW-DF2": 0.01, "PBE0-D3(BJ)": -0.09}}, "barrier_eV": {"r²SCAN+rVV10": 1.94, "r²SCAN": 1.95, "rev-vdW-DF2": 1.8, "PBE0-D3(BJ)": 1.96}, "r²SCAN+rVV10": {"zero-point_energies_to_add_eV": {"before the top": 0.06, "top": 0.1, "products": 0.14}, "top's_imaginary_wavenumber_with_the_rest_of_the_film_held_per_cm": 155, "each_step's_start,_saddle_and_end_over_the_path's_start,_at_the_search's_settings,_eV": [[0.0, 1.53, 1.38], [1.37, 1.97, 0.56]], "bare_film": {"M's_neighbours_Å": "O 1.45, O 1.57, O 1.57, O 1.58", "X's_neighbours_Å": "P 1.58, Si 1.65", "angles_at_X_from_M_degrees": [137], "distances_Å": {"M–X": 1.58}, "Bader_charges": {"M": 3.76, "X": -1.59}, "gap_at_Γ_eV": {"r²SCAN+rVV10": 5.71, "PBE0-D3(BJ)": 7.73}}, "before the top": {"distances_Å": {"M–X": 1.57, "M–Y": 3.59, "Y–H": 1.33, "X–H": 4.01}, "Bader_charges": {"M": 3.78, "X": -1.59, "Y": -0.43, "H": 0.4}, "Y's_neighbours_Å": "H 1.33", "gap_at_Γ_eV": {"r²SCAN+rVV10": 5.71, "PBE0-D3(BJ)": 7.56}}, "top": {"distances_Å": {"M–X": 2.25, "M–Y": 2.04, "Y–H": 3.59, "X–H": 1.66}, "Bader_charges": {"M": 3.58, "X": -1.5, "Y": -0.6, "H": 0.68}, "other_bonds_changed": {"made": {"O–H(H)": 1}}, "gap_at_Γ_eV": {"r²SCAN+rVV10": 5.23, "PBE0-D3(BJ)": 7.22}}, "products": {"distances_Å": {"M–X": 3.14, "M–Y": 2.0, "Y–H": 4.37, "X–H": 0.98}, "Bader_charges": {"M": 3.58, "X": -1.48, "Y": -0.61, "H": 0.67}, "Y's_neighbours_Å": "P 2.00", "gap_at_Γ_eV": {"r²SCAN+rVV10": 5.78, "PBE0-D3(BJ)": 7.8}}, "atoms_about_M_at_the_top_Å": "P(M) 0.00 0.00 0.00; O 0.45 -1.17 -0.86; O -1.40 0.22 0.60; O 0.78 1.29 -0.34; H(H) -1.91 0.58 -0.20; Cl(Y) 0.86 -0.66 1.74; O(X) -1.31 0.54 -1.75; Si 2.36 1.71 -0.09; Si -2.41 -0.25 -2.57; O -3.57 -0.86 -1.56; O -1.82 -1.53 -3.40; O -4.16 0.94 0.32; Si -4.57 -0.49 -0.39; O -3.27 0.62 -3.67", "rates": {"25 °C": {"log10_prefactor_per_s": 11.3, "log10_rate_once_there_per_s": -21.6, "log10_rate_at_1_bar_per_s": -21.6, "its_range_over_the_methods": [-24.1, -19.2], "free_energy_of_reaction_eV": 0.5}, "400 °C": {"log10_prefactor_per_s": 11.7, "log10_rate_once_there_per_s": -2.9, "log10_rate_at_1_bar_per_s": -5.9, "its_range_over_the_methods": [-7.9, -5.5], "free_energy_of_reaction_eV": 1.07}, "900 °C": {"log10_prefactor_per_s": 11.8, "log10_rate_once_there_per_s": 3.5, "log10_rate_at_1_bar_per_s": -1.2, "its_range_over_the_methods": [-2.3, -0.9], "free_energy_of_reaction_eV": 1.81}}}, "doubts": ["Some of these results are doubtful; see the notes after them."], "notes_on_the_results": {"doubts": ["The path's stretches weren't all joined by saddles' own descents, so it may have a further hump."]}}, {"cell": 2, "atoms_M_and_X": [36, 80], "chosen_for": "a low top", "no_result": "r²SCAN+rVV10 gave no result here. The products fell back."}, {"cell": 2, "atoms_M_and_X": [37, 79], "chosen_for": "being typical", "outcome": "The path has 4 saddles. The products' lowest form is 0.26 eV under the path's own end.", "over_the_free_gas_and_the_bare_film_eV": {"before the top": {"r²SCAN+rVV10": 0.33, "r²SCAN": 0.63, "rev-vdW-DF2": 0.45, "PBE0-D3(BJ)": 0.38}, "top": {"r²SCAN+rVV10": 1.83, "r²SCAN": 2.14, "rev-vdW-DF2": 1.86, "PBE0-D3(BJ)": 1.92}, "products": {"r²SCAN+rVV10": 0.28, "r²SCAN": 0.59, "rev-vdW-DF2": 0.38, "PBE0-D3(BJ)": 0.35}}, "barrier_eV": {"r²SCAN+rVV10": 1.5, "r²SCAN": 1.51, "rev-vdW-DF2": 1.41, "PBE0-D3(BJ)": 1.55}, "r²SCAN+rVV10": {"zero-point_energies_to_add_eV": {"before the top": 0.08, "top": 0.08, "products": 0.13}, "top's_imaginary_wavenumber_with_the_rest_of_the_film_held_per_cm": 236, "each_step's_start,_saddle_and_end_over_the_path's_start,_at_the_search's_settings,_eV": [[0.0, 0.36, 0.3], [0.31, 0.77, 0.61], [0.61, 0.82, 0.78], [0.78, 1.56, 0.27]], "bare_film": {"M's_neighbours_Å": "O 1.46, O 1.55, O 1.57, O 1.59", "X's_neighbours_Å": "P 1.59, Si 1.65", "angles_at_X_from_M_degrees": [129], "distances_Å": {"M–X": 1.59}, "Bader_charges": {"M": 3.75, "X": -1.6}, "gap_at_Γ_eV": {"r²SCAN+rVV10": 5.71, "PBE0-D3(BJ)": 7.73}}, "before the top": {"distances_Å": {"M–X": 1.58, "M–Y": 3.42, "Y–H": 1.29, "X–H": 4.48}, "Bader_charges": {"M": 3.76, "X": -1.6, "Y": -0.34, "H": 0.35}, "Y's_neighbours_Å": "H 1.29", "gap_at_Γ_eV": {"r²SCAN+rVV10": 5.81, "PBE0-D3(BJ)": 7.81}}, "top": {"distances_Å": {"M–X": 2.25, "M–Y": 1.99, "Y–H": 3.64, "X–H": 1.52}, "Bader_charges": {"M": 3.62, "X": -1.52, "Y": -0.63, "H": 0.67}, "other_bonds_changed": {"made": {"O–H(H)": 1}}, "gap_at_Γ_eV": {"r²SCAN+rVV10": 5.61, "PBE0-D3(BJ)": 7.61}}, "products": {"distances_Å": {"M–X": 3.56, "M–Y": 2.0, "Y–H": 4.08, "X–H": 0.97}, "Bader_charges": {"M": 3.58, "X": -1.46, "Y": -0.62, "H": 0.65}, "Y's_neighbours_Å": "P 2.00", "gap_at_Γ_eV": {"r²SCAN+rVV10": 5.73, "PBE0-D3(BJ)": 7.75}}, "atoms_about_M_at_the_top_Å": "P(M) 0.00 0.00 0.00; O 0.43 1.29 0.69; O 0.24 0.07 -1.51; O 0.18 -1.34 0.75; H(H) 1.23 -1.32 0.75; Cl(Y) -1.98 0.24 0.04; O(X) 2.22 -0.34 0.12; Si 1.04 1.82 2.11; Si -0.37 -0.64 -2.89; Si 3.37 -1.17 -0.57; O 2.12 0.85 2.80; O 3.27 -1.19 -2.22; O 3.26 -2.71 -0.04; O -4.41 -1.38 0.50; O 4.84 -0.63 -0.16", "rates": {"25 °C": {"log10_prefactor_per_s": 12.2, "log10_rate_once_there_per_s": -13.1, "log10_rate_at_1_bar_per_s": -27.2, "its_range_over_the_methods": [-32.4, -27.2], "free_energy_of_reaction_eV": 0.85}, "400 °C": {"log10_prefactor_per_s": 12.3, "log10_rate_once_there_per_s": 1.0, "log10_rate_at_1_bar_per_s": -9.3, "its_range_over_the_methods": [-11.6, -9.3], "free_energy_of_reaction_eV": 1.41}, "900 °C": {"log10_prefactor_per_s": 12.2, "log10_rate_once_there_per_s": 5.8, "log10_rate_at_1_bar_per_s": -3.1, "its_range_over_the_methods": [-4.5, -3.1], "free_energy_of_reaction_eV": 2.12}}}, "doubts": ["Some of these results are doubtful; see the notes after them."], "notes_on_the_results": {"doubts": ["The path's stretches weren't all joined by saddles' own descents, so it may have a further hump."]}}, {"cell": 3, "atoms_M_and_X": [36, 85], "chosen_for": "low products", "outcome": "By the potential, the molecule splits at another bond first, so only these products are given, as DFT relaxed them from the potential's.", "over_the_free_gas_and_the_bare_film_eV": {"products": {"r²SCAN+rVV10": -0.16, "r²SCAN": 0.12, "rev-vdW-DF2": -0.03, "PBE0-D3(BJ)": -0.15}}, "r²SCAN+rVV10": {"zero-point_energies_to_add_eV": {"products": 0.15}, "bare_film": {"M's_neighbours_Å": "O 1.46, O 1.56, O 1.57, O 1.58", "X's_neighbours_Å": "P 1.58, Si 1.65", "angles_at_X_from_M_degrees": [122], "distances_Å": {"M–X": 1.58}, "Bader_charges": {"M": 3.74, "X": -1.59}, "gap_at_Γ_eV": {"r²SCAN+rVV10": 5.61, "PBE0-D3(BJ)": 7.63}}, "products": {"distances_Å": {"M–X": 3.23, "M–Y": 1.96, "Y–H": 3.97, "X–H": 0.98}, "Bader_charges": {"M": 3.62, "X": -1.45, "Y": -0.59, "H": 0.64}, "Y's_neighbours_Å": "P 1.96", "other_bonds_changed": {"made": {"Si–O": 1}}, "gap_at_Γ_eV": {"r²SCAN+rVV10": 5.6, "PBE0-D3(BJ)": 7.64}}, "atoms_about_M_in_the_products_Å": "P(M) 0.00 0.00 0.00; O 0.70 -0.51 -1.20; O -0.89 -1.04 0.67; O 0.99 0.45 1.10; Cl(Y) -1.23 1.49 -0.37; B 2.32 0.92 0.93; Si 0.23 -0.90 -2.98; O(X) 0.20 0.75 -3.14; O 1.69 -1.59 -3.25; H(H) 0.13 1.04 -4.07; O 0.83 3.60 -2.68; O -0.43 -1.15 -4.57; B 1.84 2.90 -3.29; O 1.81 2.81 -4.65; P -0.27 -0.56 -5.97; O 0.47 0.69 -6.09", "rates": {"25 °C": {"free_energy_of_reaction_eV": 0.43}, "400 °C": {"free_energy_of_reaction_eV": 1.01}, "900 °C": {"free_energy_of_reaction_eV": 1.74}}}}], "run_times": ["r²SCAN+rVV10 relaxation of the film alone, in VASP, 3 runs (113 atoms): 338 to 734 s each on 16 vCPUs (AMD EPYC, Intel Xeon).", "a search for the reaction's paths with the learned potential PET-MAD and D3(BJ), 15 runs (115 to 116 atoms): 8,203 to 13,326 s each on 8 vCPUs (AMD EPYC).", "a search from other gases' saddles with the learned potential PET-MAD and D3(BJ), 3 runs (115 atoms): 3,574 to 7,136 s each on 8 vCPUs (AMD EPYC, Intel Xeon).", "a search for the ways between a path's saddles with the learned potential PET-MAD and D3(BJ), 3 runs (115 atoms): 775 to 1,494 s each on 8 vCPUs (AMD EPYC).", "r²SCAN+rVV10 search for the saddle and its two sides, in VASP, with the learned potential PET-MAD choosing the steps, 6 runs (115 atoms): 2,112 to 14,832 s each on 16 vCPUs (AMD EPYC, Intel Xeon).", "r²SCAN+rVV10 relaxation of the products, in VASP, with the learned potential PET-MAD choosing the steps, 9 runs (115 atoms): 97 to 476 s each on 16 vCPUs (AMD EPYC, Intel Xeon).", "a search for the products' other forms with the learned potential PET-MAD and D3(BJ), 7 runs (115 atoms): 216 to 327 s each on 4 vCPUs (AMD EPYC, Intel Xeon).", "r²SCAN+rVV10 relaxation of the film once the gas is taken out, in VASP, with the learned potential PET-MAD choosing the steps, 8 runs (113 atoms): 211 to 1,081 s each on 16 vCPUs (AMD EPYC, Intel Xeon).", "a search for the molecule's other poses with the learned potential PET-MAD and D3(BJ), 5 runs (115 atoms): 82 to 134 s each on 4 vCPUs (AMD EPYC).", "single points in r²SCAN+rVV10, then rev-vdW-DF2, then r²SCAN, then PBE0-D3(BJ), in VASP, 20 runs (2 to 115 atoms): 176 to 2,020 s each on 16 vCPUs (AMD EPYC, Intel Xeon).", "r²SCAN+rVV10 vibrations of the reacting atoms, by finite differences, in VASP, 22 runs (113 to 115 atoms): 918 to 2,482 s each on 16 vCPUs (AMD EPYC, Intel Xeon).", "r²SCAN+rVV10 single points with no spin, opposed spins and as a triplet, in VASP, 11 runs (115 atoms): 676 to 3,864 s each on 16 vCPUs (AMD EPYC, Intel Xeon).", "r²SCAN+rVV10 relaxation and vibrations of the free gas, in VASP (2 atoms): 303 s on 16 vCPUs (Intel Xeon)."]}